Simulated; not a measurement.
{"formula": "SrCa3O4", "space_group": "Pm-3m", "property": "point defect", "of": {"defect": "interstitial H"}, "method": {"name": "HSE06 supercell at one k-point, with the atoms held where r²SCAN left them after a search in PBEsol, and corrected for its size", "program": "VASP 6.6.1, with our DFT code for the band gap and the permittivities, and pydefect 0.10.1 for the correction", "known_error": "Hydrogen's levels were 0.09 eV from measured ones on average in eight semiconductors, though in wide gaps it came out deep where a shallow state is also seen."}, "notes": ["Charges from +1 to −1 were calculated, in a supercell of 64 atoms whose images lie 9.8 Å apart. There, at one mean-value k-point, away from Γ, VASP relaxed eleven defect structures with PBEsol, and then, with r²SCAN, the best at each charge that the defect held. A relaxation stops, often at its first step in the second functional, once it is predicted to gain under 4 meV more in the first or 8 meV in the second, and that gain is counted. One that runs out of steps may have up to 50 meV left. The size correction (after Kumagai and Oba) uses a static permittivity of 18.2.", "Only its likeliest places were calculated, so a lower one may have been missed. Only the nearest neighbours are listed, so longer bonds may be left out.", "The remaining notes are on the crystal's structure and ground state.", "The gap in r²SCAN is typically 20 to 30% too narrow, by our tests."], "caution": "Some of these results are doubtful; see the notes after them.", "values": {"host_band_gap_eV": 5.03, "stable_charges": [1, -1], "transition_levels": [{"charges": "+1/-1", "above_valence_band_eV": 3.46, "below_conduction_band_eV": 1.57}]}, "structure": {"cell": {"a": 4.901}, "sites": [["Sr", "1a", 0, 0, 0], ["Ca", "3c", 0, 0.5, 0.5], ["O", "1b", 0.5, 0.5, 0.5], ["O", "3d", 0.5, 0, 0]], "relaxed_in": "r²SCAN", "starting_structure": "a calculated one from the Materials Project"}, "ground_state": {"method": "r²SCAN", "program": "our DFT code", "energy_above_hull_meV_per_atom": 45, "magnetic_order": "none"}, "notes_on_the_results": {"notes": ["VASP then ran HSE06 on four of the defect's structures and on the perfect cell, with the atoms held. Those are the states that were stable in r²SCAN or might become so, and the hybrid hasn't tested any other charge. The valence-band top is the perfect cell's highest level, moved by r²SCAN's step from its k-point to the true top, and the gap of 5.0 eV is HSE06's by our DFT code.", "As the Fermi level rises through the gap, the defect's charge goes from +1 to −1. (+1/−1) lies 3.46 eV above the valence-band top and 1.57 eV below the conduction-band bottom. It takes more than one electron at once (negative U), and there the charge 0 lies 1.07 eV higher.", "Counting from the valence-band top, the study from r²SCAN's energies, in the same gap, has (+1/−1) at 3.34 eV.", "At a charge of +1, it has 1 O at 0.95 Å. At a charge of −1, it has 3 Ca at 2.04 Å, 1 Sr at 2.20 Å and 4 O at 2.31 to 2.43 Å.", "HSE06 often makes so wide a gap too narrow, by a few tenths of an eV or, in the widest, by over 2 eV, so levels may lie further from one edge or both than is given, and one just inside the true gap may be missed."]}, "run_times": {"this_property": ["Our DFT code, r²SCAN single point (8 atoms, 5×5×5 k-mesh): 4 s on 4 vCPUs (Intel Xeon 6975P-C).", "Our DFT code, HSE06 single point (8 atoms, 54 k-points): 6 s on 16 vCPUs (Intel Xeon).", "Our DFT code, r²SCAN single point with band energies (8 atoms, 256 k-points, bands at 4 k-points): 6 s on 4 vCPUs (Intel Xeon 6975P-C).", "Our DFT code, r²SCAN DFPT Γ-point phonons, permittivity and Born charges with their ground state (8 atoms, 5×5×5 k-mesh, further k-points of its own for the field's response): 37 s on 4 vCPUs (Intel Xeon Platinum 8375C).", "pydefect, finite-size charge corrections, 18 runs: 2 to 4 s each on 4 vCPUs (AMD EPYC), summing to 48 s.", "Its runs, timed or not, include those on the perfect crystal, and the semilocal search for the defect's structures."]}}